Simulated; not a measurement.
{"formula": "MgV2O6", "space_group": "P2_1", "property": "electric field gradients and quadrupole couplings", "method": {"name": "r²SCAN", "program": "dft", "known_error": "In our tests on 74 crystals, 83 quadrupole couplings of various elements lay typically 10% from the measured ones, and within 25% four times in five, though small ones can be far off."}, "notes": ["The gradients are for atoms at rest. Vzz is the tensor's principal value of largest size. A coupling is the size of eQVzz/h, for the isotope's tabulated quadrupole moment Q (Stone, IAEA, INDC(NDS)-0833, 2021). A site's number counts its element's sites in the structure's order.", "The remaining notes are on the crystal's structure and ground state.", "The gap in r²SCAN is typically 20 to 30% too narrow, by our tests."], "caution": "Some of these results are doubtful; see the notes after them.", "values": {"sites": {"Mg": {"Vzz_1e21_V_per_m2": -1.5, "asymmetry": 0.98, "isotope": "25Mg", "quadrupole_coupling_size_MHz": 7.2, "highest_NQR_line_MHz": 1.91}, "V1": {"Vzz_1e21_V_per_m2": 4.17, "asymmetry": 0.79, "Vzz_axis": "at 17° to its shortest bond (to O)", "isotope": "51V", "quadrupole_coupling_size_MHz": 5.24, "highest_NQR_line_MHz": 1.05}, "V2": {"Vzz_1e21_V_per_m2": 5.97, "asymmetry": 0.77, "Vzz_axis": "at 28° to its shortest bond (to O)", "isotope": "51V", "quadrupole_coupling_size_MHz": 7.51, "highest_NQR_line_MHz": 1.51}, "O1": {"Vzz_1e21_V_per_m2": 4.58, "asymmetry": 0.26, "isotope": "17O", "quadrupole_coupling_size_MHz": 2.83, "highest_NQR_line_MHz": 0.839}, "O2": {"Vzz_1e21_V_per_m2": 5.07, "asymmetry": 0.12, "isotope": "17O", "quadrupole_coupling_size_MHz": 3.14, "highest_NQR_line_MHz": 0.94}, "O3": {"Vzz_1e21_V_per_m2": -0.99, "asymmetry": 0.62, "isotope": "17O", "quadrupole_coupling_size_MHz": 0.614, "highest_NQR_line_MHz": 0.173}, "O4": {"Vzz_1e21_V_per_m2": -2.22, "asymmetry": 0.18, "isotope": "17O", "quadrupole_coupling_size_MHz": 1.37, "highest_NQR_line_MHz": 0.409}, "O5": {"Vzz_1e21_V_per_m2": 5.46, "asymmetry": 0.32, "isotope": "17O", "quadrupole_coupling_size_MHz": 3.38, "highest_NQR_line_MHz": 0.994}, "O6": {"Vzz_1e21_V_per_m2": 4.61, "asymmetry": 0.38, "isotope": "17O", "quadrupole_coupling_size_MHz": 2.86, "highest_NQR_line_MHz": 0.833}}}, "structure": {"cell": {"a": 5.174, "b": 4.74, "c": 8.212, "beta": 90.34}, "sites": [["Mg", "2a", 0.2333, 0, 0.2476], ["V", "2a", 0.2543, 0.6268, 0.9421], ["V", "2a", 0.2533, 0.5371, 0.4819], ["O", "2a", -0.003, 0.356, 0.5707], ["O", "2a", 0.0032, 0.3756, 0.939], ["O", "2a", 0.245, 0.7455, 0.7589], ["O", "2a", 0.2532, 0.4152, 0.2949], ["O", "2a", 0.4742, 0.8943, 0.0649], ["O", "2a", 0.4791, 0.8715, 0.4296]], "relaxed_in": "r²SCAN", "starting_structure": "a calculated one from the Materials Project"}, "ground_state": {"method": "r²SCAN", "program": "dft", "energy_above_hull_meV_per_atom": 111, "magnetic_order": "none"}, "notes_on_the_results": {"notes": ["By Löwdin's projections, V1's d orbitals hold 3.23 electrons, and dxy + dx²−y² − (dxz + dyz)/2 − dz² is −0.10, with z along the axis of Vzz; V2's d orbitals hold 3.20 electrons, and dxy + dx²−y² − (dxz + dyz)/2 − dz² is +0.05, with z along the axis of Vzz. These counts move charge from anions to cations, so they compare only between sites with like neighbours, and to about 0.03 electron. A positive imbalance makes Vzz more positive, but uneven p orbitals, which aren't counted, often outweigh it.", "Where the asymmetry is near 1, Vzz's sign and axis say little.", "The remaining notes are on the crystal's structure and ground state.", "The crystal lies 111 meV per atom above another structure of this formula, one built by analogy with a form of NiV₂O₆, in space group C2/c.", "Another structure of this formula, a measured one (COD 1522587) in space group C2/m, lies 98 meV per atom below the crystal."]}, "run_times": {"this_property": ["r²SCAN single point with electric field gradients (18 atoms, 196 k-points): 9 s on 16 vCPUs (AMD EPYC).", "r²SCAN single point (18 atoms, 196 k-points): 15 s on 16 vCPUs (AMD EPYC).", "Together these used 6.4 vCPU-minutes."]}}